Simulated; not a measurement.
{"formula": "Li2CdNpF8", "space_group": "I-4", "property": "refractive index and optical absorption", "method": {"name": "r²SCAN by independent particles, moved to HSE06's gap, without excitons, local fields, phonons or spin–orbit coupling", "program": "dft", "known_error": "We have no test on magnets, and in our tests on 54 other crystals with direct gaps over 1.2 eV, it missed the refractive index measured below the gap by 3% on average."}, "notes": ["Spin–orbit coupling, which is left out, splits a partly filled f shell, and may change the gap and this spectrum markedly.", "The onsets share the error of HSE06's gap. We have no test on such magnets, and in our tests on four magnetic dioxides of actinides HSE06 missed the measured gap by 0.3 eV on average.", "Coordinates of k are in the reciprocal axes of the conventional cell.", "The remaining notes are on the crystal's structure and ground state.", "A partly filled 5f shell has several states in r²SCAN, and a calculation can end in one that is up to 0.1 eV per atom above the lowest, with another gap and another ranking of the magnetic orders.", "The ground state's moments on neptunium are the spins alone, without the orbital moments that spin–orbit coupling brings. The real moments on neptunium, and their order, may be quite different, or they may vanish.", "r²SCAN puts the filled 5f levels of neptunium too high and the empty ones too low, so the real gap may be much wider than r²SCAN's, as it was by 1.5 to 2 eV in our tests of three dioxides.", "With spin–orbit coupling a gap in r²SCAN is usually too narrow, so it needn't be nearer the real one than the gap without.", "r²SCAN can choose the wrong magnetic order, or give one to a crystal that really has none."], "caution": "Some of these results are doubtful; see the notes after them.", "values": {"refractive_index_at_long_wavelengths": 1.54, "electronic_permittivity": 2.37, "refractive_index_at_589_nm": 1.55, "refractive_index_at_589_nm_by_polarisation": {"across c": 1.54, "along c": 1.57}, "birefringence_at_long_wavelengths": 0.023, "birefringence_at_589_nm": 0.025, "abbe_number": 73, "onset_of_direct_absorption_at_1_per_μm_eV": 3.99, "onset_above_band_gap_eV": 0.05, "onset_of_direct_absorption_at_10_per_μm_eV": 6.86, "direct_absorption_at_589_nm_per_μm": 0, "efficiency_of_an_ideal_solar_cell_0.5_μm_thick_by_direct_absorption_percent": 0.0}, "structure": {"cell": {"a": 5.183, "c": 10.904}, "sites": [["Li", "2a", 0, 0, 0], ["Li", "2c", 0, 0.5, 0.25], ["Cd", "2b", 0, 0, 0.5], ["Np", "2d", 0, 0.5, 0.75], ["F", "8g", 0.1656, 0.2696, 0.9112], ["F", "8g", 0.1715, 0.7737, 0.3331]], "relaxed_in": "r²SCAN", "starting_structure": "a calculated one from the Alexandria database"}, "ground_state": {"method": "r²SCAN", "program": "dft", "energy_above_hull_meV_per_atom": 8, "magnetic_order": "ferromagnetic", "kind_of_order_is_decided_in_this_method": false}, "notes_on_the_results": {"notes": ["Every transition is moved up by 2.33 eV, which makes the least direct gap 3.97 eV, as in HSE06. The band gap in HSE06 is 3.94 eV, and without phonons nothing is absorbed between the two.", "The transition across r²SCAN's least direct gap, at the zone-boundary point k = (0, 0, 1), is forbidden or nearly so: its Kane energy 2|p|²/m is under 0.01 eV. No transition at that point up to 3.0 eV higher has a mean Kane energy of 1 eV.", "The polarisations' onsets lie close together: their spread, from where one reaches 1 per μm to where all do, is 0.02 eV.", "Up to 11 eV, the mean ε₂, smoothed by 0.1 eV, has peaks of 0.55 at 7.1 eV, 1.5 at 8.9 eV, 1.5 at 9.8 eV and 1.2 at 10.7 eV.", "The shift exceeds the gap that it corrects, so the strength of the absorption near the edge is uncertain. Where that absorption is strong, the index is uncertain too, even at long wavelengths. In a magnet one shift for all transitions is crude, and those within an ion's own shell, which colour many such crystals, are missing. With Np, spin–orbit coupling could lower the edge by anything from almost nothing to about 1.2 eV, and no value from this spectrum is corrected for that. If p, d or f levels of Np form a band edge, spin–orbit coupling mixes them, which can brighten a weak or forbidden transition, though not one that parity forbids. r²SCAN misplaces the f levels of Np, so the transitions from or to them are unreliable.", "The remaining notes are on the crystal's structure and ground state.", "The magnetic order is undecided, since the lowest states are too close to rank with confidence."]}, "run_times": {"this_property": ["HSE06 single point with band energies, 2 runs (12 atoms, 4×4×4 k-mesh, bands at 1 k-point, spin-polarised): 61 s to 2.0 min each on 16 vCPUs.", "PBEsol+U single point, 2 runs (12 atoms, 16 k-points, spin-polarised): 9 s each on 4 vCPUs (Intel Xeon).", "PBEsol+U search for the lowest filling of the orbitals (12 atoms, 16 k-points, spin-polarised, light settings): 2.4 min on 4 vCPUs (Intel Xeon).", "r²SCAN single point with independent-particle optics, 2 runs (12 atoms, 256 k-points, spin-polarised): 2.0 min (1 k-point for the optics, 30 empty bands) and 14 min (46 empty bands, k·p interpolation between the k-points) on 4 vCPUs (Intel Xeon).", "Together these used 2.1 vCPU-hours."]}}